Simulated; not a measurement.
{"formula": "NpOCl4", "space_group": "I4/m", "property": "orbital make-up of the electronic states", "method": {"name": "r²SCAN+rVV10, with Löwdin's projections of the states", "program": "our DFT code", "known_error": "In our tests on 61 crystals, our DFT code and VASP agreed within 0.05 eV on a centre and 1 point on a share nine times in ten, but another choice of orbitals often changes a share by 10 to 60% of itself, and typically moves a centre by 0.1 eV, or by 0.3 for an early metal's d and 0.7 for a metal's p."}, "notes": ["Our DFT code projects the states on free atoms' orbitals, made orthogonal by Löwdin's method, and our own script averages over energy, so counts and shares are approximate.", "A shell's centre is the mean energy of the middle 80% of its filled states, over all its element's atoms, and its marks are the means around their 10% and 90% points. Its count includes its share of the bonds, so a formally empty shell has one too.", "What a shell has below the lowest energy that is counted, as in the 2s bands of N, O and F, is left out, so its count can be short.", "Energies are from the valence-band top, and states are counted down to −12 eV. A shell may have gaps between its marks, so its centre is a mean and needn't be a level. Weight in a distant band can pull a mark far out, and the centre too.", "In reality the 5f states of Np are much changed by spin–orbit coupling and by correlation, which are left out, so their figures are only a rough guide.", "The shares of the highest filled and the lowest empty state are means over any states that are degenerate with them. Those within 0.3 eV can differ, since a flatter band nearby can outweigh that state.", "The rest of the states lies in shells that aren't named, such as most elements' outer s, or in no orbital, as between the atoms. Most metals' empty p shells aren't projected on, so their neighbours' counts and shares take in part of that weight.", "The d shell of Np is wide enough to take in part of the neighbours' states, so its weight in the filled states can be too high.", "The remaining notes are on the crystal's structure and ground state.", "A partly filled 5f shell has several states in r²SCAN, and a calculation can end in one that is up to 0.1 eV per atom above the lowest, with another gap and another ranking of the magnetic orders.", "The ground state's moments on neptunium are the spins alone, without the orbital moments that spin–orbit coupling brings. The real moments on neptunium, and their order, may be quite different, or they may vanish.", "r²SCAN puts the filled 5f levels of neptunium too high and the empty ones too low, so the real gap may be much wider than r²SCAN's, as it was by 1.5 to 2 eV in our tests of three dioxides.", "With spin–orbit coupling a gap in r²SCAN+rVV10 is usually too narrow, so it needn't be nearer the real one than the gap without.", "r²SCAN+rVV10 can choose the wrong magnetic order, or give one to a crystal that really has none."], "caution": "The crystal's structure or ground state is in some doubt; see the notes after the results.", "structure": {"cell": {"a": 8.758, "c": 4.047}, "sites": [["Np", "2a", 0, 0, 0], ["O", "2b", 0, 0, 0.5], ["Cl", "8h", 0.0727, 0.2708, 0]], "relaxed_in": "r²SCAN+rVV10", "starting_structure": "a calculated one, made by putting other elements into a structure from the Materials Project or the Crystallography Open Database and relaxing it with the learned potential PET-OMat"}, "values": {"filled_shells": {"Np 6d": {"electrons_per_atom": 1.8, "centre_eV": -2.68, "lower_mark_eV": -3.9, "upper_mark_eV": -1.0}, "Np 5f": {"electrons_per_atom": 3.7, "centre_eV": -1.18, "lower_mark_eV": -3.0, "upper_mark_eV": -0.2}, "O 2p": {"electrons_per_atom": 4.3, "centre_eV": -3.01, "lower_mark_eV": -4.3, "upper_mark_eV": -1.1}, "Cl 3p": {"electrons_per_atom": 5.1, "centre_eV": -1.22, "lower_mark_eV": -2.6, "upper_mark_eV": -0.3}}, "shares_within_0.3_eV_of_the_valence_band_top_percent": {"Cl 3p": 67, "Np 5f": 31, "O 2p": 1, "the rest": 1}, "shares_within_0.3_eV_of_the_conduction_band_bottom_percent": {"Np 5f": 85, "Cl 3p": 12, "O 2p": 1, "the rest": 1}, "shares_of_the_highest_filled_state_percent": {"Cl 3p": 89, "O 2p": 7, "Np 5f": 1, "the rest": 3}, "shares_of_the_lowest_empty_state_percent": {"Np 5f": 89, "Cl 3p": 9, "the rest": 1}}, "ground_state": {"method": "r²SCAN+rVV10", "program": "our DFT code", "energy_above_hull_meV_per_atom": 25, "magnetic_order": "antiferromagnetic"}, "notes_on_the_results": {"notes": ["The remaining notes are on the crystal's structure and ground state.", "The crystal's relaxation moved far from the starting structure."]}, "run_times": {"this_property": ["Our DFT code, r²SCAN+rVV10 single point with density of states (12 atoms, 4×4×4 k-mesh, 648-point k-mesh for the density of states, spin-polarised): 34 s on 16 vCPUs (AMD EPYC)."]}}